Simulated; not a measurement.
{"formula": "Ba3ZnRuIrO9", "space_group": "P-3m1", "property": "altermagnetism and spin splitting", "method": {"name": "r²SCAN", "program": "dft", "known_error": "Its classing of a given order agreed with a second analysis for all 137 antiferromagnets in our tests, so it is as sure as the calculated order and structure."}, "notes": ["These values belong to the calculated collinear order, which may well not be the real one, and another order would have others.", "The values leave out spin–orbit coupling.", "The remaining notes are on the crystal's structure and ground state.", "The ground state's band edges weren't searched for again with spin–orbit coupling, so its gap with that may be too wide. The ground state's two gaps alone don't show whether spin–orbit coupling has inverted the bands.", "The magnetic orders were compared without spin–orbit coupling, which is strong on Ru and Ir, and can change which is lowest.", "r²SCAN can choose the wrong magnetic order, or give one to a crystal that really has none."], "caution": "The crystal's structure or ground state is in some doubt; see the notes after the results.", "values": {"is_altermagnet": false, "largest_spin_moment_within_a_sphere_μB": 1.4}, "structure": {"cell": {"a": 5.78, "c": 14.242}, "sites": [["Ba", "2c", 0, 0, 0.2488], ["Ba", "2d", "1/3", "2/3", 0.0877], ["Ba", "2d", "1/3", "2/3", 0.4108], ["Zn", "1a", 0, 0, 0], ["Zn", "1b", 0, 0, 0.5], ["Ru", "2d", "1/3", "2/3", 0.6533], ["Ir", "2d", "1/3", "2/3", 0.8443], ["O", "6i", 0.1716, 0.8284, 0.5835], ["O", "6i", 0.1706, 0.8294, 0.9171], ["O", "6i", 0.484, 0.516, 0.7496]], "relaxed_in": "r²SCAN", "starting_structure": "a calculated one from the Materials Project"}, "ground_state": {"method": "r²SCAN", "program": "dft", "energy_above_hull_meV_per_atom": 5, "magnetic_order": "antiferromagnetic"}, "notes_on_the_results": {"notes": ["In the calculated order, spins are opposed in all of the Ir–Ru pairs at 2.72 Å. The real crystal's pattern can be another.", "It isn't an altermagnet, since a translation takes one spin's atoms to the other's, which makes the two spins' bands the same at every k-point. None of the orders that were searched is one.", "The remaining notes are on the crystal's structure and ground state.", "In its magnetic order, a distortion strains the crystal by up to 0.3% and shifts atoms by up to 0.02 Å, which is averaged out in the structure that is given.", "Without a U, the gap in r²SCAN of a compound with moments on an open d shell can be several times too narrow."]}}